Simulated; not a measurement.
{"formula": "C6H4F3N", "space_group": "P2_12_12_1", "property": "band gap", "method": {"name": "HSE06, without phonons or spin–orbit coupling, but for the values that name the coupling", "program": "dft", "known_error": "In our tests on crystals of molecules or rare-gas atoms, HSE06's gap was 2 to 4.6 eV narrower than our G₀W₀'s and 3.8 narrower than one measured band gap, though 0.3 above one edge of absorption."}, "notes": ["Coordinates of k are in the reciprocal axes of the conventional cell."], "values": {"band_gap_eV": 4.68, "gap_type": "indirect, but nearly direct", "valence_top_at": "zone-boundary point k = (0, 0.5, 0)", "conduction_bottom_at": "Γ", "least_direct_gap_eV": 4.7, "least_direct_gap_at": "Γ", "band_gap_with_spin_orbit_eV": 4.68}, "structure": {"cell": {"a": 3.754, "b": 6.045, "c": 24.662}, "sites": [["C", "4a", 0.0383, 0.2233, 0.1207], ["C", "4a", 0.1158, 0.1551, 0.6553], ["C", "4a", 0.1134, 0.0619, 0.0819], ["C", "4a", 0.1295, 0.2059, 0.1747], ["C", "4a", 0.2104, 0.124, 0.6018], ["C", "4a", 0.1981, -0.0147, 0.6908], ["H", "4a", -0.0238, 0.3025, 0.6682], ["H", "4a", 0.0064, 0.9437, 0.007], ["H", "4a", 0.064, 0.3356, 0.2032], ["H", "4a", 0.1662, 0.6961, 0.4812], ["N", "4a", 0.0331, 0.0872, 0.0275], ["F", "4a", 0.1379, 0.9045, 0.3966], ["F", "4a", 0.1285, 0.2824, 0.565], ["F", "4a", 0.1022, 0.006, 0.7434]], "relaxed_in": "r²SCAN+rVV10", "starting_structure": "a measured one from the Crystallography Open Database"}, "ground_state": {"method": "r²SCAN+rVV10", "program": "dft", "energy_above_hull_meV_per_atom": 311, "band_gap_eV": 3.8, "magnetic_order": "none"}, "notes_on_the_results": {"notes": ["Spin–orbit coupling doesn't change the gap in r²SCAN on this structure, and so is taken not to change HSE06's.", "The remaining notes are on the crystal's structure and ground state.", "Its volume ends 7% smaller than in the measured structure from which it began. The calculation leaves out thermal and zero-point expansion."]}, "run_times": {"this_property": ["HSE06 single point with band energies (56 atoms, 15 k-points, bands at 7 k-points): 33 s on 16 vCPUs (AMD EPYC).", "r²SCAN single point (56 atoms, 20 k-points): 17 s on 4 vCPUs (Intel Xeon).", "r²SCAN single point (56 atoms, 70 k-points): 15 s on 16 vCPUs (AMD EPYC).", "r²SCAN single point with band energies, 2 runs (56 atoms, 20 k-points): 17 s (bands at 12 k-points) and 25 s (bands at 52 k-points) on 16 vCPUs.", "r²SCAN+SOC single point with band energies (56 atoms, 20 k-points, with a search for the band edges over many further k-points): 6.6 min on 16 vCPUs (Intel Xeon).", "Together these used 2.2 vCPU-hours.", "Of these, the runs added for a study of the band edges with spin–orbit coupling (methods run: r²SCAN, r²SCAN+SOC) used 2.0 vCPU-hours.", "A calculation may also rest on runs that weren't added for it."]}}